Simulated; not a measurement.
{"formula": "Na2InPuBr8", "space_group": "P2/m", "property": "relaxed structure and formation energy", "method": {"name": "r²SCAN+rVV10", "program": "dft", "known_error": "On compounds of Pa to Cm in our tests, with or without rVV10, it missed over 50 measured formation enthalpies by 0.07 to 0.08 eV per atom and 147 volumes by 2.2% on average."}, "notes": ["A learned potential took the relaxation's first steps, and DFT finished it. No distortion of lower symmetry was looked for, except any that an order of spins or orbitals brings, so the crystal may be unstable against one.", "The values with spin–orbit coupling rest on a further run, with no atom moved and the spins started along c. All the others leave it out. With Pa to Cm we haven't tested the coupling's effect on the formation energy against measurement, and it can differ much between functionals and between programs.", "The hull is built from a list of measured and predicted phases of these elements, in the same method. Most of those were relaxed by a learned potential and then loosely by DFT, which in a few left the potential's cell as it was.", "In our tests the cohesive energies of Th to Cm missed by up to 1 eV per atom.", "The density takes Pu's mass number as 244.", "A label such as Br1 counts that element's sites, in the structure's order.", "The formation energy is relative to bcc Na, fcc In, distorted δ-Pu (not its usual form, antiferromagnetic in r²SCAN+rVV10, unlike the real metal) and solid Br₂.", "Our list of phases has no other structure of this formula, so none was compared.", "A partly filled 5f shell has several states in r²SCAN, and a calculation can end in one that is up to 0.1 eV per atom above the lowest, with another gap and another ranking of the magnetic orders.", "The moments on plutonium are the spins alone, without the orbital moment, which opposes the spin and is usually as large or larger. The real moments on plutonium, and their order, may be quite different, or they may vanish. With five 5f electrons plutonium's real moment is about 1 μB at most, and with six it is zero, so a larger spin here doesn't mean a larger real moment.", "Plutonium has no stable isotope, so this crystal is radioactive.", "Its gap is called direct or indirect in the zone of the magnetic cell, which is twice as large as the crystal's primitive cell and folds its bands. r²SCAN puts the filled 5f levels of plutonium too high and the empty ones too low, so the real gap may be much wider than r²SCAN's, as it was by 1.5 to 2 eV in our tests of three dioxides.", "With spin–orbit coupling a gap in r²SCAN+rVV10 is usually too narrow, so it needn't be nearer the real one than the gap without.", "r²SCAN+rVV10 can choose the wrong magnetic order, or give one to a crystal that really has none."], "caution": "Some of these results are doubtful; see the notes after them.", "structure": {"cell": {"a": 6.493, "b": 8.485, "c": 6.792, "beta": 92.92}, "sites": [["Na", "2i", 0, 0.2434, 0], ["In", "1g", 0.5, 0, 0.5], ["Pu", "1h", 0.5, 0.5, 0.5], ["Br", "2m", 0.2642, 0, 0.1753], ["Br", "2n", 0.2434, 0.5, 0.1553], ["Br", "4o", 0.2646, 0.2354, 0.6496]], "relaxed_in": "r²SCAN+rVV10", "before_relaxation": {"source": "a calculated one from the Alexandria database", "space_group": "P2/m", "cell": {"a": 6.758, "b": 8.648, "c": 6.981, "beta": 94.75}, "sites": [["Na", "2i", 0, 0.2447, 0], ["In", "1g", 0.5, 0, 0.5], ["Pu", "1h", 0.5, 0.5, 0.5], ["Br", "2m", 0.2574, 0, 0.1797], ["Br", "2n", 0.2381, 0.5, 0.1643], ["Br", "4o", 0.2809, 0.2383, 0.6484]]}}, "values": {"formation_energy_eV_per_atom": -1.533, "energy_above_hull_meV_per_atom": 48, "cohesive_energy_eV_per_atom": 3.24, "band_gap_eV": 1.07, "gap_is_direct": true, "least_direct_gap_eV": 1.07, "density_g_per_cm3": 4.64, "volume_Å3_per_atom": 31.15, "magnetic_order": "antiferromagnetic", "kind_of_order_is_decided_in_this_method": false, "net_moment_μB_per_formula_unit": 0.0, "formation_energy_with_spin_orbit_eV_per_atom": -1.52, "band_gap_with_spin_orbit_eV": 0.87, "dimensions_of_bonding": 3, "is_polar": false, "nearest_neighbours_Å": {"In–Br": 2.62, "Pu–Br": 2.8, "Na–Br": 2.86}, "neighbours": {"Na": "6 Br (2 at 2.86, 2 at 2.90 and 2 at 3.01 Å) [NaBr₆ octahedron, angles 81 to 95°]", "In": "6 Br (2 at 2.62 and 4 at 2.74 Å) [InBr₆ octahedron, angles 86 to 94°]", "Pu": "6 Br (2 at 2.80 and 4 at 2.93 Å) [PuBr₆ octahedron, angles 80 to 100°]", "Br1": "1 In at 2.62 Å and 2 Na at 2.90 Å", "Br2": "1 Pu at 2.80 Å and 2 Na at 2.86 Å", "Br3": "1 In at 2.74 Å, 1 Pu at 2.93 Å and 1 Na at 3.01 Å"}, "lowest_mixture_of_other_formulas": [{"formula": "InBr3", "space_group": "C2/m", "share_of_atoms": 0.333, "formation_energy_eV_per_atom": -1.007, "structure_is_from": "the Materials Project"}, {"formula": "NaBr", "space_group": "Fm-3m", "share_of_atoms": 0.333, "formation_energy_eV_per_atom": -1.8, "structure_is_from": "the Materials Project"}, {"formula": "PuBr3", "space_group": "C2/m", "share_of_atoms": 0.333, "formation_energy_eV_per_atom": -1.936, "structure_is_from": "the Materials Project"}], "energy_above_that_mixture_meV_per_atom": 48}, "notes_on_the_results": {"notes": ["The lowest orders that were compared lie within 1 meV per magnetic atom of each other, so in this method the crystal would order only below about 10 K, if at all, unless other pairs of spins couple more strongly.", "Through its 6 Br, Na shares edges with 2 Na, and corners with 4 In and 4 Pu. Through its 6 Br, In shares edges with 2 Pu, and corners with 8 Na. Through its 6 Br, Pu shares edges with 2 In, and corners with 8 Na.", "The magnetic order is undecided, since the lowest states are too close to rank with confidence."]}, "run_times": {"relaxation_and_ground_state": ["The learned potential PET-OMat, first guess at the structure, which DFT may not use (12 atoms): 10 s on 4 vCPUs (AMD EPYC).", "r²SCAN+rVV10 single point, 5 runs (12 atoms, spin-polarised): from 21 s to 57 s (both of those: 36 k-points, light settings) on 4 vCPUs, summing to 3.2 min.", "r²SCAN+rVV10 single point, 9 runs (spin-polarised): from 12 s (24 atoms, 18 k-points, light settings) to 56 s (24 atoms, 48 k-points) on 16 vCPUs, summing to 4.3 min.", "r²SCAN+rVV10 relaxation (12 atoms, 24 k-points, spin-polarised, 7 steps): 2.0 min on 16 vCPUs (Intel Xeon).", "r²SCAN+rVV10 single point with band energies, 3 runs (24 atoms, spin-polarised): from 54 s (12 k-points, bands at 14 k-points) to 2.1 min (48 k-points, bands at 28 k-points) on 16 vCPUs (Intel Xeon), summing to 4.8 min.", "r²SCAN+rVV10+SOC single point with band energies, 2 runs (24 atoms, 12 k-points): 7.6 min (bands at 14 k-points) and 41 min (with a search for the band edges over many further k-points) on 16 vCPUs (Intel Xeon).", "Together these used 16 vCPU-hours."]}}